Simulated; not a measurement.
{"material": "LaAlO₃/Y₀.₅Bi₀.₅AlO₃ on LaAlO₃(001)", "family": "junctions of perovskite oxides", "design": {"substrate": "LaAlO3", "face": "001", "first": "LaAlO3", "second": "Y0.5Bi0.5AlO3"}, "junction": "LaAlO₃/Y₀.₅Bi₀.₅AlO₃ on LaAlO₃(001)", "structure": "perovskite", "substrate": "LaAlO₃", "face": "(001)", "method": {"program": "dft", "version": "0.2.0 for most permittivities and relaxations of superlattices", "settings": "PAW at 520 eV. Each layer is relaxed in r²SCAN as a strained bulk crystal. Its band edges are those of a dielectric-dependent hybrid, which is PBE0 with its share of exact exchange set once to the inverse of the layer's electronic permittivity in r²SCAN. r²SCAN adds the shifts from a finer k-mesh and from spin–orbit coupling. The potentials at the atoms of an r²SCAN superlattice line up the two layers, whose middles are held while the interfaces relax, and the barriers are the mean of its two interfaces'."}, "check_against_measurements": {"summary": "The barrier for holes was compared with five measured junctions (Schafranek et al., 2011; Treske et al., 2015; Baniecki et al., 2017; Kim et al., 2019; Hoffmann et al., 2026), which are too few for a verdict. Two of the five are photoemission values that their authors think 0.3 and 0.4 eV too small, and two more junctions were left out since laboratories disagree. Its mean error was 0.58 eV in a value, more than the measured values' mean size of 0.34 eV, and 0.43 eV in a change between two junctions, which beats predicting no change (0.73 eV) only through one of the five. Two barriers calculated as 1.1 eV were measured as 0.16 and 0.30 eV, and one calculated as −0.54 eV as 0.15 eV. HSE06, which hadn't been chosen beforehand, did better on the same five, with 0.37 eV in a value and 0.16 eV in a change. The barrier for electrons did worse than predicting no change, with a mean error of 1.2 eV on six junctions, whose values were derived from valence offsets and gaps, or from tunnelling fits that their authors call underestimates (Kim et al., 2017 and 2019; Cho et al., 2021). Alloys and the gaps are unchecked.", "properties": {"barrier for holes": {"bar": "missed, with too few cases, an error in a change of 0.43 eV, against a bar of 0.35 and 0.73 for predicting no change, and an error in a value of 0.58 eV, against a bar of 0.17", "least_change_taken_as_resolved": "0.75 eV"}}, "failed": {"barrier for electrons": "an error in a change of 0.83 eV, against a bar of 0.13 and 0.27 for predicting no change"}}, "warnings": "An alloy is one small ordered cell, the interfaces are undoped, and the atoms don't vibrate. Whether a layer could be grown, or would relax its strain, separate or take another structure, is untested. Each bulk layer keeps a centre of inversion, so a ferroelectric is calculated unpolarised. The superlattice's free planes can polarise. In five junctions with a titanate, barring their moves in the plane changed the r²SCAN line-up by up to 0.05 eV. Relaxed in the DFT code's r²SCAN, eleven alloys' lattice constants lay from 0.1% below to 0.8% above the interpolated ones, so an alloy's strains can be out by that much. Two B cations in equal amounts are in rock-salt order, whose gap may be far from a random alloy's. The layers share an AO plane at one interface and a BO₂ plane at the other, and the barriers are the mean of the two. Those planes leave no charge even where the cations' valences differ, so any electron gas is left out.", "definitions": "The barrier for electrons is the second layer's conduction edge less the first's, and that for holes is the first's valence edge less the second's. Of the four methods, the last is the result, and the only one that the check against measurements speaks of. The substrate only sets the lattice in the plane. Strain is positive under tension, against a lattice that in an alloy is interpolated linearly between calculated ones.", "barriers_from_the_first_layer_into_the_second_eV": {"r²SCAN": {"electrons": 0.525, "holes": -0.716}, "HSE06": {"electrons": 0.491, "holes": -0.942}, "dielectric-dependent hybrid": {"electrons": 0.431, "holes": -1.027}, "that hybrid with spin–orbit coupling": {"electrons": -0.389, "holes": -1.031}}, "calculated_alignment": "straddling (type I)", "layers": [{"material": "LaAlO₃", "is_an_ordered_model_of_an_alloy": false, "strains_along_the_cell_vectors_in_the_plane_percent": [0.0, 0.0], "principal_strains_in_the_plane_percent": [-0.0, -0.0], "strain_along_the_growth_percent": -0.12, "mean_bonds_A": {"Al–O": 1.902}, "mean_B_O_B_angles_degrees": {"in the plane": 171.7, "across the plane": 168.6}, "electronic_permittivity_r2scan": 4.4, "share_of_exact_exchange": 0.227, "orbitals_of_the_edges_r2scan": {"valence": {"O 2p": 0.941, "La 5d": 0.051}, "conduction": {"O 2s": 0.064, "O 2p": 0.017, "La 5d": 0.891, "La 4f": 0.027}}, "gap_eV": {"r²SCAN": 4.238, "HSE06": 5.136, "dielectric-dependent hybrid": 5.679, "that hybrid with spin–orbit coupling": 5.68}, "structure_before_relaxing_A": {"symbols": ["O", "O", "O", "O", "O", "O", "O", "O", "O", "O", "O", "O", "Al", "Al", "Al", "Al", "La", "La", "La", "La"], "cell": [[5.363, 0.0, 0.0], [0.0, 5.363, 0.0], [0.0, 0.0, 7.584]], "positions": [[1.206675, 1.474825, -0.189611], [3.888175, 1.206675, 0.189611], [1.474825, 4.156325, -0.189611], [4.156325, 3.888175, 0.189611], [0.268135, 0.0, 1.896], [2.413365, 2.6815, 1.896], [1.206675, 1.474825, 3.981611], [3.888175, 1.206675, 3.602389], [1.474825, 4.156325, 3.981611], [4.156325, 3.888175, 3.602389], [-0.268135, 0.0, 5.688], [2.949635, 2.6815, 5.688], [0.0, 0.0, 0.0], [2.6815, 2.6815, 0.0], [0.0, 0.0, 3.792], [2.6815, 2.6815, 3.792], [2.6815, 0.0, 1.896], [0.0, 2.6815, 1.896], [2.6815, 0.0, 5.688], [0.0, 2.6815, 5.688]]}, "structure_after_relaxing_A": {"symbols": ["O", "O", "O", "O", "O", "O", "O", "O", "O", "O", "O", "O", "Al", "Al", "Al", "Al", "La", "La", "La", "La"], "cell": [[5.363, 0.0, 0.0], [0.0, 5.363, 0.0], [0.0, 0.0, 7.57505]], "positions": [[1.338779, 1.342792, 7.438268], [4.020279, 1.338708, 0.136782], [1.342721, 4.024292, 7.438268], [4.024221, 4.020208, 0.136782], [0.189403, 0.000193, 1.893763], [2.492097, 2.681693, 1.893763], [1.338779, 1.342792, 3.924307], [4.020279, 1.338708, 3.650743], [1.342721, 4.024292, 3.924307], [4.024221, 4.020208, 3.650743], [5.173597, -0.000193, 5.681288], [2.870903, 2.681307, 5.681288], [0.0, -0.0, 0.0], [2.6815, 2.6815, 0.0], [0.0, -0.0, 3.787525], [2.6815, 2.6815, 3.787525], [2.685952, -0.001027, 1.893763], [-0.004452, 2.680473, 1.893763], [2.677048, 0.001027, 5.681288], [0.004452, 2.682527, 5.681288]]}}, {"material": "Y₀.₅Bi₀.₅AlO₃", "is_an_ordered_model_of_an_alloy": true, "strains_along_the_cell_vectors_in_the_plane_percent": [1.28, 1.28], "principal_strains_in_the_plane_percent": [1.28, 1.28], "strain_along_the_growth_percent": -1.26, "mean_bonds_A": {"Al–O": 1.925}, "mean_B_O_B_angles_degrees": {"in the plane": 156.0, "across the plane": 154.2}, "electronic_permittivity_r2scan": 4.79, "share_of_exact_exchange": 0.209, "orbitals_of_the_edges_r2scan": {"valence": {"O 2s": 0.005, "O 2p": 0.799, "Bi 6s": 0.182}, "conduction": {"O 2s": 0.069, "O 2p": 0.11, "Al 3p": 0.014, "Y 4d": 0.155, "Bi 6p": 0.645}}, "gap_eV": {"r²SCAN": 4.048, "HSE06": 4.684, "dielectric-dependent hybrid": 5.083, "that hybrid with spin–orbit coupling": 4.26}, "structure_before_relaxing_A": {"symbols": ["O", "O", "O", "O", "O", "O", "O", "O", "O", "O", "O", "O", "Al", "Al", "Al", "Al", "Y", "Bi", "Y", "Bi"], "cell": [[5.363, 0.0, 0.0], [0.0, 5.363, 0.0], [0.0, 0.0, 7.430888]], "positions": [[1.206675, 1.474825, -0.185779], [3.888175, 1.206675, 0.185779], [1.474825, 4.156325, -0.185779], [4.156325, 3.888175, 0.185779], [0.268141, 0.0, 1.857722], [2.413359, 2.6815, 1.857722], [1.206675, 1.474825, 3.901223], [3.888175, 1.206675, 3.529665], [1.474825, 4.156325, 3.901223], [4.156325, 3.888175, 3.529665], [-0.268141, 0.0, 5.573166], [2.949641, 2.6815, 5.573166], [0.0, 0.0, 0.0], [2.6815, 2.6815, 0.0], [0.0, 0.0, 3.715444], [2.6815, 2.6815, 3.715444], [2.6815, 0.0, 1.857722], [0.0, 2.6815, 1.857722], [2.6815, 0.0, 5.573166], [0.0, 2.6815, 5.573166]]}, "structure_after_relaxing_A": {"symbols": ["O", "O", "O", "O", "O", "O", "O", "O", "O", "O", "O", "O", "Al", "Al", "Al", "Al", "Y", "Bi", "Y", "Bi"], "cell": [[5.363, 0.0, 0.0], [0.0, 5.363, 0.0], [0.0, 0.0, 7.393952]], "positions": [[1.183257, 1.49918, 7.100344], [3.808189, 1.127948, 0.314389], [1.554811, 4.235052, 7.079563], [4.179743, 3.86382, 0.293608], [0.441453, 0.053269, 1.848488], [2.303586, 2.819103, 1.848488], [1.183257, 1.49918, 3.990584], [3.808189, 1.127948, 3.382587], [1.554811, 4.235052, 4.011365], [4.179743, 3.86382, 3.403368], [4.921547, -0.053269, 5.545464], [3.059414, 2.543897, 5.545464], [0.0, 0.0, 0.0], [2.6815, 2.6815, 0.0], [0.0, 0.0, 3.696976], [2.6815, 2.6815, 3.696976], [2.711316, -0.232568, 1.848488], [-0.065368, 2.48058, 1.848488], [2.651684, 0.232568, 5.545464], [0.065368, 2.88242, 5.545464]]}}], "superlattice": {"thicknesses_A": {"LaAlO₃": 20.8, "Y₀.₅Bi₀.₅AlO₃": 24.0}, "atoms_held": [1, 3, 6, 8, 11, 14, 17, 20, 23, 26, 29, 31, 34, 36, 39, 42, 45, 48, 51, 53, 56, 59, 63, 66, 70, 73, 76, 79, 82, 85, 89, 92, 95, 98, 102, 105, 108, 111, 115, 118], "structure_before_relaxing_A": {"symbols": ["O", "O", "O", "O", "O", "O", "O", "O", "O", "O", "O", "O", "O", "O", "O", "O", "O", "O", "O", "O", "O", "O", "O", "O", "O", "O", "O", "O", "O", "O", "O", "O", "O", "Al", "Al", "Al", "Al", "Al", "Al", "Al", "Al", "Al", "Al", "Al", "La", "La", "La", "La", "La", "La", "La", "La", "La", "La", "La", "O", "O", "O", "O", "O", "O", "O", "O", "O", "O", "O", "O", "O", "O", "O", "O", "O", "O", "O", "O", "O", "O", "O", "O", "O", "O", "O", "O", "O", "O", "O", "O", "O", "O", "O", "O", "O", "O", "O", "Al", "Al", "Al", "Al", "Al", "Al", "Al", "Al", "Al", "Al", "Al", "Al", "Al", "Y", "Y", "Y", "Bi", "Bi", "Bi", "Y", "Y", "Y", "Y", "Bi", "Bi", "Bi"], "cell": [[5.363, 0.0, 0.0], [0.0, 5.363, 0.0], [0.0, 0.0, 44.861732]], "positions": [[1.338779, 1.342792, 44.724949], [1.338779, 1.342792, 7.438268], [1.338779, 1.342792, 15.013318], [4.020279, 1.338708, 7.711832], [4.020279, 1.338708, 15.286882], [1.342721, 4.024292, 44.724949], [1.342721, 4.024292, 7.438268], [1.342721, 4.024292, 15.013318], [4.024221, 4.020208, 7.711832], [4.024221, 4.020208, 15.286882], [0.189403, 0.000193, 1.893763], [0.189403, 0.000193, 9.468813], [0.189403, 0.000193, 17.043863], [2.492097, 2.681693, 1.893763], [2.492097, 2.681693, 9.468813], [2.492097, 2.681693, 17.043863], [1.338779, 1.342792, 3.924307], [1.338779, 1.342792, 11.499357], [1.338779, 1.342792, 19.074407], [4.020279, 1.338708, 3.650743], [4.020279, 1.338708, 11.225793], [4.020279, 1.338708, 18.800843], [1.342721, 4.024292, 3.924307], [1.342721, 4.024292, 11.499357], [1.342721, 4.024292, 19.074407], [4.024221, 4.020208, 3.650743], [4.024221, 4.020208, 11.225793], [4.024221, 4.020208, 18.800843], [5.173597, 5.362807, 5.681288], [5.173597, 5.362807, 13.256338], [2.870903, 2.681307, 5.681288], [2.870903, 2.681307, 13.256338], [2.870903, 2.681307, 20.831388], [0.0, 0.0, -0.0], [0.0, 0.0, 7.57505], [0.0, 0.0, 15.1501], [2.6815, 2.6815, 7.57505], [2.6815, 2.6815, 15.1501], [0.0, 0.0, 3.787525], [0.0, 0.0, 11.362575], [0.0, 0.0, 18.937625], [2.6815, 2.6815, 3.787525], [2.6815, 2.6815, 11.362575], [2.6815, 2.6815, 18.937625], [2.685952, 5.361973, 1.893763], [2.685952, 5.361973, 9.468813], [2.685952, 5.361973, 17.043863], [5.358548, 2.680473, 1.893763], [5.358548, 2.680473, 9.468813], [5.358548, 2.680473, 17.043863], [2.677048, 0.001027, 5.681288], [2.677048, 0.001027, 13.256338], [0.004452, 2.682527, 5.681288], [0.004452, 2.682527, 13.256338], [0.004452, 2.682527, 20.831388], [1.183257, 1.49918, 22.386268], [1.183257, 1.49918, 29.78022], [1.183257, 1.49918, 37.174172], [3.808189, 1.127948, 22.994264], [3.808189, 1.127948, 30.388217], [3.808189, 1.127948, 37.782169], [3.808189, 1.127948, 0.314389], [1.554811, 4.235052, 22.365487], [1.554811, 4.235052, 29.759439], [1.554811, 4.235052, 37.15339], [4.179743, 3.86382, 22.973484], [4.179743, 3.86382, 30.367436], [4.179743, 3.86382, 37.761388], [4.179743, 3.86382, 0.293608], [0.441453, 0.053269, 24.528364], [0.441453, 0.053269, 31.922316], [0.441453, 0.053269, 39.316268], [2.303586, 2.819103, 24.528364], [2.303586, 2.819103, 31.922316], [2.303586, 2.819103, 39.316268], [1.183257, 1.49918, 26.67046], [1.183257, 1.49918, 34.064412], [1.183257, 1.49918, 41.458364], [3.808189, 1.127948, 26.062463], [3.808189, 1.127948, 33.456414], [3.808189, 1.127948, 40.850367], [1.554811, 4.235052, 26.691241], [1.554811, 4.235052, 34.085193], [1.554811, 4.235052, 41.479145], [4.179743, 3.86382, 26.083244], [4.179743, 3.86382, 33.477196], [4.179743, 3.86382, 40.871148], [4.921547, 5.309731, 20.831388], [4.921547, 5.309731, 28.22534], [4.921547, 5.309731, 35.619292], [4.921547, 5.309731, 43.013244], [3.059414, 2.543897, 28.22534], [3.059414, 2.543897, 35.619292], [3.059414, 2.543897, 43.013244], [0.0, 0.0, 22.679876], [0.0, 0.0, 30.073828], [0.0, 0.0, 37.46778], [2.6815, 2.6815, 22.679876], [2.6815, 2.6815, 30.073828], [2.6815, 2.6815, 37.46778], [2.6815, 2.6815, 0.0], [0.0, 0.0, 26.376852], [0.0, 0.0, 33.770804], [0.0, 0.0, 41.164756], [2.6815, 2.6815, 26.376852], [2.6815, 2.6815, 33.770804], [2.6815, 2.6815, 41.164756], [2.711316, 5.130432, 24.528364], [2.711316, 5.130432, 31.922316], [2.711316, 5.130432, 39.316268], [5.297632, 2.48058, 24.528364], [5.297632, 2.48058, 31.922316], [5.297632, 2.48058, 39.316268], [2.651684, 0.232568, 20.831388], [2.651684, 0.232568, 28.22534], [2.651684, 0.232568, 35.619292], [2.651684, 0.232568, 43.013244], [0.065368, 2.88242, 28.22534], [0.065368, 2.88242, 35.619292], [0.065368, 2.88242, 43.013244]]}, "structure_after_relaxing_A": {"symbols": ["O", "O", "O", "O", "O", "O", "O", "O", "O", "O", "O", "O", "O", "O", "O", "O", "O", "O", "O", "O", "O", "O", "O", "O", "O", "O", "O", "O", "O", "O", "O", "O", "O", "Al", "Al", "Al", "Al", "Al", "Al", "Al", "Al", "Al", "Al", "Al", "La", "La", "La", "La", "La", "La", "La", "La", "La", "La", "La", "O", "O", "O", "O", "O", "O", "O", "O", "O", "O", "O", "O", "O", "O", "O", "O", "O", "O", "O", "O", "O", "O", "O", "O", "O", "O", "O", "O", "O", "O", "O", "O", "O", "O", "O", "O", "O", "O", "O", "Al", "Al", "Al", "Al", "Al", "Al", "Al", "Al", "Al", "Al", "Al", "Al", "Al", "Y", "Y", "Y", "Bi", "Bi", "Bi", "Y", "Y", "Y", "Y", "Bi", "Bi", "Bi"], "cell": [[5.363, 0.0, 0.0], [0.0, 5.363, 0.0], [0.0, 0.0, 44.861732]], "positions": [[1.240512, 1.461053, 44.643904], [1.338779, 1.342792, 7.438268], [1.354351, 1.328229, 15.010023], [4.020279, 1.338708, 7.711832], [4.033951, 1.353925, 15.306374], [1.503356, 4.19626, 44.595946], [1.342721, 4.024292, 7.438268], [1.324597, 4.006715, 14.995909], [4.024221, 4.020208, 7.711832], [4.010421, 4.033556, 15.295929], [0.234382, 0.005279, 1.880719], [0.189403, 0.000193, 9.468813], [0.232085, -0.005426, 17.058014], [2.445122, 2.711474, 1.878571], [2.492097, 2.681693, 9.468813], [2.448792, 2.713135, 17.061717], [1.366707, 1.312904, 3.93454], [1.338779, 1.342792, 11.499357], [1.295862, 1.406418, 19.138823], [4.042042, 1.359246, 3.634774], [4.020279, 1.338708, 11.225793], [3.958103, 1.276391, 18.744168], [1.313279, 3.993026, 3.945533], [1.342721, 4.024292, 11.499357], [1.470421, 4.15664, 19.201971], [4.002474, 4.039126, 3.644525], [4.024221, 4.020208, 11.225793], [4.119496, 3.946389, 18.754088], [5.165858, 5.366981, 5.680115], [5.173597, 5.362807, 13.256338], [2.877993, 2.678141, 5.680408], [2.870903, 2.681307, 13.256338], [2.975739, 2.558259, 20.8248], [-0.023224, 0.039085, -0.016693], [0.0, 0.0, 7.57505], [0.007051, -0.003985, 15.155063], [2.6815, 2.6815, 7.57505], [2.674079, 2.685008, 15.154282], [0.005696, -0.004909, 3.786001], [0.0, 0.0, 11.362575], [-0.008841, 0.017863, 18.960872], [2.675276, 2.680978, 3.786429], [2.6815, 2.6815, 11.362575], [2.704969, 2.707692, 18.957199], [2.686832, 5.344999, 1.900969], [2.685952, 5.361973, 9.468813], [2.690697, 5.353526, 17.06172], [5.355574, 2.658321, 1.910209], [5.358548, 2.680473, 9.468813], [5.352001, 2.665452, 17.02529], [2.677678, -0.002789, 5.684574], [2.677048, 0.001027, 13.256338], [0.003703, 2.677561, 5.685857], [0.004452, 2.682527, 13.256338], [0.02259, 2.779198, 20.795903], [1.222791, 1.463089, 22.419121], [1.183257, 1.49918, 29.78022], [1.183332, 1.499812, 37.172631], [3.843369, 1.14708, 22.965246], [3.808189, 1.127948, 30.388217], [3.806109, 1.12966, 37.781453], [3.890009, 1.215212, 0.208631], [1.557856, 4.227203, 22.362066], [1.554811, 4.235052, 29.759439], [1.553796, 4.235215, 37.150348], [4.184215, 3.864821, 22.935404], [4.179743, 3.86382, 30.367436], [4.178371, 3.866449, 37.760738], [4.158125, 3.903025, 0.208666], [0.436349, 0.039087, 24.532528], [0.441453, 0.053269, 31.922316], [0.439097, 0.049971, 39.309961], [2.312818, 2.826234, 24.525555], [2.303586, 2.819103, 31.922316], [2.305536, 2.825797, 39.313701], [1.177782, 1.504582, 26.661272], [1.183257, 1.49918, 34.064412], [1.181583, 1.50495, 41.445391], [3.806822, 1.128254, 26.049223], [3.808189, 1.127948, 33.456414], [3.802744, 1.120465, 40.854966], [1.554565, 4.23587, 26.693501], [1.554811, 4.235052, 34.085193], [1.56109, 4.246762, 41.475201], [4.179599, 3.862457, 26.081742], [4.179743, 3.86382, 33.477196], [4.195306, 3.851544, 40.879591], [4.969157, 5.365588, 20.828729], [4.920887, 5.313254, 28.222976], [4.921547, 5.309731, 35.619292], [4.948112, 5.297151, 42.990458], [3.05748, 2.540919, 28.222375], [3.059414, 2.543897, 35.619292], [3.034127, 2.566392, 42.991399], [0.027887, -0.012979, 22.680973], [0.0, 0.0, 30.073828], [-0.000905, 0.001706, 37.465299], [2.666045, 2.675209, 22.678879], [2.6815, 2.6815, 30.073828], [2.681852, 2.683389, 37.465486], [2.711465, 2.710081, -0.01669], [-0.000295, -0.00417, 26.374362], [0.0, 0.0, 33.770804], [0.010654, 0.010517, 41.152549], [2.681879, 2.687585, 26.373213], [2.6815, 2.6815, 33.770804], [2.668409, 2.683054, 41.158163], [2.713257, 5.138235, 24.497454], [2.711316, 5.130432, 31.922316], [2.710755, 5.134706, 39.316231], [5.294978, 2.478082, 24.532572], [5.297632, 2.48058, 31.922316], [5.2975, 2.486851, 39.317221], [2.664026, 0.190736, 20.804607], [2.6518, 0.232466, 28.221737], [2.651684, 0.232568, 35.619292], [2.652125, 0.244118, 43.015877], [0.067758, 2.880262, 28.225121], [0.065368, 2.88242, 35.619292], [0.033499, 2.920635, 43.022159]]}}, "run_times": ["r²SCAN relaxation of a strained layer in the DFT code, 4 runs (20 atoms): 16 to 52 s each on 16 vCPUs (AMD EPYC, Intel Xeon).", "r²SCAN bands and permittivity of a strained layer in the DFT code, 2 runs (20 atoms): 59 to 68 s each on 16 vCPUs (AMD EPYC, Intel Xeon).", "r²SCAN, HSE06, dielectric-dependent hybrid and spin–orbit levels of a strained layer in the DFT code, 2 runs (20 atoms): 95 to 105 s each on 16 vCPUs (AMD EPYC, Intel Xeon).", "r²SCAN relaxation of the superlattice (120 atoms): 111 s on 16 vCPUs (AMD EPYC)."]}